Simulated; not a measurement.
{"material": "amorphous SiO₂/largely crystalline HfO₂ with an oxide layer of 75% Be and 25% Sc", "family": "dipole layers between amorphous silica and largely crystalline hafnia", "design": {"dopant": "Sc", "codopant": "Be", "share": 75}, "added_cations_1e14_per_cm2": {"Be": 5.44, "Sc": 1.81}, "method": "Learned potentials made this structure. NEP89 quenched the two films, and PET-MAD relaxed them, and then, with every mass set to 25 u, melted the middle of the stack at 5000 K, held it at 3200 K for 4.5 ps, cooled it to 1400 K in 9 ps and then to 100 K, and relaxed it. r²SCAN at 500 eV (PAW, Γ point, dipole correction) then relaxed it for up to 12 steps, towards 0.12 eV/Å. Atoms tagged 0 stayed where the potentials put them, and those tagged 2 moved as one body. The undoped stacks' and crystalline oxides' values were calculated beforehand in the DFT code, with the same PAW files. A threshold shift is the vacuum step of a blank, which is the same stack with a layer of HfO₂, less this stack's.", "check_against_measurements": "This method missed its check: for six elements, differences between mean shifts were 0.32 V off, where 0.25 was allowed and predicting no change gives 0.44. That supports a large change's direction, and not its size. The other quantities are unchecked. No measured shift was compared for Be. Measured with Sc alone, in other stacks: −0.05 V for a whole film of its oxide, with fixed charge taken out (Adachi et al., ECS Transactions 11(4), 157, 2007).", "limits": "There is no silicon channel, gate metal or fixed charge, and the layer was put at the interface by hand. The potentials have no explicit long-range electrostatics. PET-MAD's energies favour large dipoles more than r²SCAN's do, so it probably exaggerates differences between layers. The slab's free faces can set its gap. The melt's height is fixed by an assumed volume for each oxide, which the added thickness mostly repeats.", "note": "This is one small glass. Its step scatters from glass to glass by 0.6 to 1.2 V, depending on the layer, so only the mean of many is a prediction. A state's shares are as the DFT code divides it among the atoms, and another division would give other shares.", "zero_of_the_shifts": "The blank only adds HfO₂ to HfO₂, which should shift nothing, yet its vacuum step lies 0.26 ± 0.05 V from that of the stack with no layer, for an unknown cause. So the zero of these shifts is unsure by about that much, and those from the blank were mostly more negative than the measured ones.", "threshold_shift_of_all_cells_V": {"mean": 0.051, "standard_error": 0.065, "cells": 128, "mean_from_the_stack_with_no_layer": 0.316}, "r2SCAN": {"vacuum_step_hafnia_less_silica_eV": -2.027, "slab_gap_eV": 3.826, "highest_filled_state_shares": {"O": 0.94, "Si": 0.04, "Hf": 0.0, "Be": 0.02, "Sc": 0.0}, "lowest_empty_state_shares": {"O": 0.41, "Si": 0.0, "Hf": 0.59, "Be": 0.0, "Sc": 0.0}, "threshold_shift_V": 0.409, "largest_force_left_eV_per_angstrom": 0.029, "dopants": {"Be": {"effective_coordination_number": 3.03, "oxygen_bond_angstrom": 1.557, "share_of_its_oxygens_on_Si": 0.5, "share_of_its_oxygens_on_Hf": 0.62}, "Sc": {"effective_coordination_number": 4.26, "oxygen_bond_angstrom": 2.044, "share_of_its_oxygens_on_Si": 0.71, "share_of_its_oxygens_on_Hf": 0.43}}, "Si_O_Si_bridges": 39, "oxygens_on_one_Si": 18, "O_O_bonds": 0}, "structure_from_the_learned_potentials": {"cell_angstrom": [10.5, 10.5, 28.0], "elements": "O O O O Si O Si O O O O O Si O O Si Si Si O Si Si O O O Si O Si O O Si O O O Si O O O O O Si Si O O Si O O O O O Si Si O O O O O O Si Si O Si O O O Si Si O O Si O O Si O O Hf Hf O O O O O O O O O Hf Hf O Hf O Hf Hf Hf Hf O O Hf O Hf O O O O O O O O Hf Hf O Hf Hf Hf O O O Hf O O O O O O Hf O Hf O O O O O O Hf Hf O O O Hf O O O O Hf Hf Be O Sc O O O O Be O Be Be O Be O O Be Sc", "tags": "10110000110111101011100100001110110111110001000101110100000011100101001011211212112221121211122221221211121222221122222121121111121221211112221211111111111111111", "positions_angstrom": [[7.193, 8.739, 18.278], [8.443, 6.073, 7.894], [6.957, 4.849, 12.99], [6.999, 6.459, 17.261], [9.724, 2.888, 8.375], [2.887, 0.908, 8.079], [4.263, 3.494, 7.047], [10.034, 6.24, 5.884], [0.718, 9.153, 10.25], [2.122, 9.611, 12.346], [4.219, 4.968, 6.38], [10.132, 6.503, 10.194], [3.346, 1.819, 9.373], [5.559, 7.234, 10.439], [5.479, 7.012, 13.13], [7.697, 0.242, 5.905], [4.974, 9.936, 10.249], [8.454, 5.959, 6.26], [2.555, 8.894, 18.832], [0.815, 8.834, 11.846], [5.871, 7.945, 11.915], [3.634, 6.554, 8.242], [2.22, 6.694, 6.078], [9.966, 9.468, 12.638], [1.938, 1.7, 6.993], [7.77, 4.581, 5.67], [6.352, 8.117, 6.164], [4.83, 7.526, 6.02], [7.816, 5.366, 10.357], [8.335, 9.734, 12.468], [10.428, 1.821, 12.08], [3.028, 2.708, 6.291], [8.897, 8.846, 9.101], [9.024, 5.62, 9.357], [8.655, 2.882, 7.188], [9.268, 1.929, 9.6], [4.418, 10.322, 17.66], [3.087, 6.552, 10.649], [2.312, 2.48, 10.406], [9.092, 1.808, 11.199], [7.491, 9.409, 8.548], [9.236, 10.458, 5.461], [0.541, 7.594, 7.978], [2.789, 10.48, 13.542], [6.641, 9.567, 5.432], [3.904, 3.24, 8.64], [10.012, 4.357, 9.01], [6.488, 9.901, 9.698], [6.643, 8.289, 7.747], [4.076, 7.324, 9.67], [7.373, 3.296, 13.15], [5.067, 9.389, 11.79], [7.672, 0.173, 7.539], [7.461, 8.44, 12.118], [0.144, 10.117, 7.746], [0.609, 8.67, 5.577], [5.844, 3.1, 6.876], [0.024, 8.908, 8.826], [0.727, 7.261, 6.378], [7.322, 1.73, 5.352], [0.142, 5.961, 11.675], [1.168, 4.675, 11.598], [3.955, 8.941, 9.432], [1.306, 0.767, 5.821], [0.179, 10.134, 6.116], [6.361, 7.982, 17.027], [0.671, 2.4, 7.794], [8.233, 0.436, 11.421], [3.73, 6.478, 6.644], [7.495, 7.1, 5.618], [4.466, 0.959, 10.136], [7.357, 3.101, 6.259], [2.125, 3.267, 14.372], [6.536, 0.882, 15.758], [7.357, 7.103, 22.219], [2.731, 3.963, 18.783], [8.221, 2.694, 14.418], [8.505, 1.853, 22.647], [6.084, 2.329, 13.48], [8.831, 3.604, 20.834], [8.095, 2.979, 11.75], [7.095, 1.376, 18.393], [3.255, 5.35, 22.645], [0.857, 3.6, 20.642], [0.818, 8.852, 22.6], [8.562, 0.051, 18.459], [1.863, 2.037, 15.985], [8.506, 8.851, 22.648], [8.081, 3.342, 18.541], [6.106, 3.605, 20.635], [2.678, 0.451, 18.719], [5.043, 5.194, 17.036], [8.554, 7.052, 18.491], [7.358, 3.603, 22.221], [3.261, 8.857, 22.644], [6.065, 8.854, 22.589], [4.697, 8.855, 21.114], [8.861, 3.627, 16.879], [9.949, 8.854, 21.125], [3.26, 1.854, 22.643], [10.093, 7.025, 17.248], [3.576, 3.603, 20.826], [9.494, 1.786, 19.012], [1.981, 0.055, 16.835], [3.727, 3.946, 12.264], [3.581, 7.104, 20.834], [6.699, 8.725, 15.686], [4.696, 1.855, 21.114], [7.36, 0.102, 22.221], [0.816, 1.855, 22.602], [9.948, 1.854, 21.126], [2.11, 3.602, 22.224], [5.393, 1.622, 17.251], [3.31, 4.226, 16.911], [8.83, 7.106, 20.829], [6.06, 5.354, 22.591], [2.11, 7.103, 22.225], [6.107, 7.102, 20.633], [0.859, 7.106, 20.64], [4.776, 7.519, 17.028], [3.58, 0.106, 20.827], [1.787, 2.257, 18.065], [1.477, 0.607, 14.339], [2.115, 0.103, 22.226], [4.149, 1.947, 19.013], [1.248, 7.407, 18.536], [1.936, 7.551, 16.586], [10.363, 1.859, 15.694], [4.439, 5.198, 18.996], [0.813, 5.358, 22.593], [0.075, 8.669, 15.121], [8.503, 5.356, 22.644], [4.694, 5.353, 21.116], [4.166, 3.148, 14.018], [6.064, 1.856, 22.588], [6.162, 3.592, 17.491], [8.873, 5.235, 19.119], [10.082, 10.451, 14.828], [9.836, 8.767, 19.039], [8.833, 0.103, 20.835], [0.859, 0.102, 20.645], [6.108, 0.102, 20.634], [3.351, 8.996, 16.46], [9.944, 5.356, 21.12], [7.042, 1.494, 14.476], [5.108, 4.852, 14.892], [1.664, 2.682, 12.396], [8.079, 10.428, 13.984], [3.586, 9.552, 14.6], [3.981, 1.955, 15.776], [1.582, 5.516, 18.776], [8.055, 5.326, 11.851], [0.884, 7.293, 12.26], [9.182, 2.839, 15.661], [7.404, 10.061, 15.603], [9.378, 5.549, 12.552], [0.448, 7.611, 16.062], [3.422, 1.356, 12.982], [8.813, 10.311, 16.514], [5.792, 5.671, 13.712], [2.926, 4.621, 10.634]]}, "structure_after_r2SCAN": {"cell_angstrom": [10.5, 10.5, 28.0], "elements": "O O O O Si O Si O O O O O Si O O Si Si Si O Si Si O O O Si O Si O O Si O O O Si O O O O O Si Si O O Si O O O O O Si Si O O O O O O Si Si O Si O O O Si Si O O Si O O Si O O Hf Hf O O O O O O O O O Hf Hf O Hf O Hf Hf Hf Hf O O Hf O Hf O O O O O O O O Hf Hf O Hf Hf Hf O O O Hf O O O O O O Hf O Hf O O O O O O Hf Hf O O O Hf O O O O Hf Hf Be O Sc O O O O Be O Be Be O Be O O Be Sc", "tags": "10110000110111101011100100001110110111110001000101110100000011100101001011211212112221121211122221221211121222221122222121121111121221211112221211111111111111111", "positions_angstrom": [[7.063, 8.52, 18.144], [8.443, 6.073, 7.894], [6.87, 4.722, 12.92], [6.89, 6.26, 17.085], [9.724, 2.888, 8.375], [2.887, 0.908, 8.079], [4.263, 3.494, 7.047], [10.034, 6.24, 5.884], [0.727, 9.098, 10.242], [2.121, 9.474, 12.287], [4.219, 4.968, 6.38], [10.06, 6.481, 10.217], [3.35, 1.812, 9.365], [5.504, 7.18, 10.408], [5.454, 6.924, 13.084], [7.697, 0.242, 5.905], [4.956, 9.919, 10.249], [8.454, 5.959, 6.26], [2.425, 8.676, 18.704], [0.793, 8.726, 11.817], [5.838, 7.871, 11.877], [3.634, 6.554, 8.242], [2.22, 6.694, 6.078], [9.932, 9.372, 12.58], [1.938, 1.7, 6.993], [7.77, 4.581, 5.67], [6.352, 8.117, 6.164], [4.83, 7.526, 6.02], [7.763, 5.291, 10.326], [8.299, 9.622, 12.374], [10.348, 1.735, 12.056], [3.028, 2.708, 6.291], [8.896, 8.851, 9.107], [8.984, 5.59, 9.35], [8.655, 2.882, 7.188], [9.267, 1.895, 9.565], [4.289, 10.116, 17.543], [3.011, 6.546, 10.632], [2.283, 2.462, 10.367], [9.034, 1.72, 11.144], [7.491, 9.409, 8.548], [9.236, 10.458, 5.461], [0.541, 7.594, 7.978], [2.751, 10.37, 13.467], [6.641, 9.567, 5.432], [3.904, 3.24, 8.64], [10.012, 4.357, 9.01], [6.461, 9.888, 9.682], [6.643, 8.289, 7.747], [4.021, 7.314, 9.666], [7.26, 3.163, 13.06], [5.068, 9.339, 11.783], [7.672, 0.173, 7.539], [7.446, 8.317, 12.022], [0.144, 10.117, 7.746], [0.609, 8.67, 5.577], [5.844, 3.1, 6.876], [0.024, 8.908, 8.826], [0.727, 7.261, 6.378], [7.322, 1.73, 5.352], [0.077, 5.886, 11.671], [1.113, 4.613, 11.564], [3.916, 8.934, 9.448], [1.306, 0.767, 5.821], [0.179, 10.134, 6.116], [6.248, 7.788, 16.875], [0.671, 2.4, 7.794], [8.219, 0.323, 11.331], [3.73, 6.478, 6.644], [7.495, 7.1, 5.618], [4.458, 0.95, 10.145], [7.357, 3.101, 6.259], [2.026, 3.13, 14.284], [6.434, 0.711, 15.637], [7.192, 6.877, 22.084], [2.612, 3.739, 18.643], [8.111, 2.543, 14.315], [8.34, 1.628, 22.512], [5.975, 2.193, 13.386], [8.666, 3.379, 20.699], [7.994, 2.859, 11.668], [6.956, 1.154, 18.278], [3.09, 5.124, 22.51], [0.692, 3.375, 20.506], [0.653, 8.627, 22.465], [8.423, -0.17, 18.336], [1.755, 1.866, 15.866], [8.341, 8.626, 22.512], [7.949, 3.118, 18.408], [5.941, 3.38, 20.5], [2.556, 0.231, 18.582], [4.927, 5.013, 16.92], [8.436, 6.828, 18.321], [7.192, 3.378, 22.086], [3.096, 8.631, 22.509], [5.9, 8.629, 22.454], [4.532, 8.63, 20.979], [8.741, 3.424, 16.764], [9.784, 8.628, 20.99], [3.095, 1.628, 22.508], [9.987, 6.791, 17.101], [3.412, 3.378, 20.691], [9.354, 1.56, 18.884], [1.855, -0.16, 16.714], [3.679, 3.899, 12.231], [3.416, 6.878, 20.699], [6.596, 8.561, 15.556], [4.531, 1.63, 20.979], [7.195, -0.124, 22.086], [0.651, 1.629, 22.467], [9.783, 1.629, 20.991], [1.945, 3.376, 22.089], [5.271, 1.419, 17.126], [3.191, 4.032, 16.781], [8.664, 6.881, 20.694], [5.895, 5.128, 22.456], [1.945, 6.878, 22.09], [5.942, 6.876, 20.498], [0.694, 6.88, 20.505], [4.668, 7.324, 16.899], [3.415, -0.12, 20.692], [1.66, 2.042, 17.948], [1.417, 0.433, 14.264], [1.95, -0.123, 22.091], [4.013, 1.745, 18.882], [1.131, 7.181, 18.398], [1.838, 7.326, 16.459], [10.262, 1.692, 15.572], [4.31, 4.992, 18.874], [0.648, 5.132, 22.458], [-0.014, 8.475, 15.029], [8.338, 5.13, 22.509], [4.529, 5.127, 20.981], [4.069, 3.027, 13.942], [5.899, 1.63, 22.453], [6.037, 3.395, 17.368], [8.723, 5.023, 18.986], [10.012, 10.259, 14.736], [9.688, 8.543, 18.902], [8.668, -0.122, 20.7], [0.694, -0.123, 20.51], [5.943, -0.123, 20.5], [3.228, 8.794, 16.333], [9.779, 5.131, 20.985], [6.94, 1.345, 14.368], [5.021, 4.73, 14.802], [1.57, 2.623, 12.314], [7.999, 10.283, 13.884], [3.544, 9.432, 14.521], [3.867, 1.779, 15.676], [1.462, 5.296, 18.656], [7.99, 5.228, 11.82], [0.832, 7.197, 12.275], [9.085, 2.664, 15.536], [7.309, 9.898, 15.474], [9.311, 5.445, 12.53], [0.358, 7.375, 15.927], [3.344, 1.258, 12.903], [8.699, 10.133, 16.398], [5.714, 5.556, 13.632], [2.89, 4.61, 10.611]]}, "run_times": ["melt and quench of 2 cells with the learned potential PET-MAD, 64 runs (161 atoms): 1,920 to 4,810 s each on 4 vCPUs (AMD EPYC, Intel Xeon).", "r²SCAN relaxation, 128 runs (161 atoms): 111 to 1,269 s each on 16 vCPUs (AMD EPYC, Intel Xeon).", "HSE06 single point, 4 runs (161 atoms): 605 to 812 s each on 16 vCPUs (AMD EPYC, Intel Xeon)."]}